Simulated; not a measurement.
{"formula": "Ca2Ni4Ga3Ge", "space_group": "P-4m2", "property": "electric field gradients and quadrupole couplings", "method": {"name": "r²SCAN", "program": "our DFT code", "known_error": "In our tests on 74 crystals, none a known magnet or with a U, 83 quadrupole couplings lay typically 10% from the measured ones, but small ones can be far off, and in four salts with nearly degenerate d orbitals Fe's Mössbauer splittings were mostly 1.6 to 3 times too large."}, "notes": ["The gradients are for atoms at rest. Vzz is the tensor's principal value of largest size. A coupling is the size of eQVzz/h, for the isotope's tabulated quadrupole moment Q (Stone, IAEA, INDC(NDS)-0833, 2021). A site's number counts its element's sites in the structure's order.", "The gradients are those of the magnetic state, whose order, uneven filling of the orbitals or slight distortion can give a site a gradient or an asymmetry that the structure's symmetry forbids. Where it makes a site's atoms differ, the largest is given. An NQR line leaves out the hyperfine field of that order, which would split it."], "caution": "Some of these results are doubtful; see the notes after them.", "values": {"sites": {"Ca": {"Vzz_1e21_V_per_m2": 0.62, "asymmetry": 0.62, "isotope": "43Ca", "quadrupole_coupling_size_MHz": 0.611, "highest_NQR_line_MHz": 0.126}, "Ni1": {"Vzz_1e21_V_per_m2": null}, "Ni2": {"Vzz_1e21_V_per_m2": null}, "Ni3": {"Vzz_1e21_V_per_m2": 1.58, "asymmetry": 0.13, "isotope": "61Ni", "quadrupole_coupling_size_MHz": 6.2, "highest_NQR_line_MHz": 3.11}, "Ga1": {"Vzz_1e21_V_per_m2": -2.53, "asymmetry": 0.0, "Vzz_axis": "along c", "isotope": "69Ga", "quadrupole_coupling_size_MHz": 10.5, "highest_NQR_line_MHz": 5.23}, "Ga2": {"Vzz_1e21_V_per_m2": -2.02, "asymmetry": 0.14, "Vzz_axis": "along c (towards a neighbouring Ni)", "isotope": "69Ga", "quadrupole_coupling_size_MHz": 8.34, "highest_NQR_line_MHz": 4.18}, "Ge": {"Vzz_1e21_V_per_m2": -5.64, "asymmetry": 0.0, "isotope": "73Ge", "quadrupole_coupling_size_MHz": 26.7, "highest_NQR_line_MHz": 4.45}}}, "structure": {"cell": {"a": 4.127, "c": 9.599}, "sites": [["Ca", "2g", 0, 0.5, 0.2473], ["Ni", "1a", 0, 0, 0], ["Ni", "1b", 0.5, 0.5, 0], ["Ni", "2g", 0, 0.5, 0.6271], ["Ga", "1c", 0.5, 0.5, 0.5], ["Ga", "2g", 0, 0.5, 0.8762], ["Ge", "1d", 0, 0, 0.5]], "relaxed_in": "r²SCAN", "starting_structure": "a calculated one from the Alexandria database"}, "ground_state": {"method": "r²SCAN", "program": "our DFT code", "energy_above_hull_meV_per_atom": 59, "magnetic_order": "ferromagnetic"}, "notes_on_the_results": {"notes": ["In 10²¹ V/m², Vzz comes out as −0.51 (asymmetry 0.00) at Ni1 and −0.37 (asymmetry 0.00) at Ni2. That isn't given as a value, since it changes much with the k-points.", "By Löwdin's projections, Ga1's p orbital along the axis of Vzz holds 0.89 electrons, and the two across it 0.73 each on average; Ga2's p orbital along the axis of Vzz holds 0.89 electrons, and the two across it 0.85 each on average. These counts move charge from anions to cations, so they compare only between sites with like neighbours, and to about 0.03 electron. In our tests an imbalance of under 0.2 electron followed the gradient poorly.", "The gradient at Ni3 is less sure than the known error says. In our repeats of gradients over 0.3 × 10²¹ V/m² that passed our other checks, our DFT code's and VASP's sizes differed by over a quarter at 17 of 48 sites of Ni and 12 of 44 of Ir, against 4% of all others.", "At Ca, Ni3 and Ge, a coarser mesh of k-points may change the gradient by up to a quarter, or by 0.04 × 10²¹ V/m² where it is small.", "The remaining notes are on the crystal's structure and ground state.", "DFT often gives a metal weak moments that the real one lacks, so this one's may not be real."]}, "run_times": {"this_property": ["Our DFT code, r²SCAN single point with electric field gradients, 2 runs (10 atoms, spin-polarised): 50 s (1,152 k-points) and 2.0 min (2,352 k-points) on 16 vCPUs (AMD EPYC).", "Our DFT code, r²SCAN single point (10 atoms, 576 k-points, spin-polarised): 62 s on 16 vCPUs (AMD EPYC).", "Together these used 62 vCPU-minutes."]}}